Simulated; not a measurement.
{"material": "amorphous Sb₂₆Ge₁₂S₄₉Se₁₃", "nominal_atomic_percent": {"Ge": 12.0, "S": 49.0, "Sb": 26.0, "Se": 13.0}, "how_its_cells_were_made": "A learned potential (a NEP) cooled 6 melts of about 100 atoms (starting temperature 1200 K) at 0.7 K/ps, under 0.3 GPa, and another, PET-MAD, annealed them. VASP, in r²SCAN+rVV10 without spin, then relaxed each glass's atoms and volume at 0 K. The melts were cooled under a load, which was chosen to bring six trial glasses near their measured densities. So fast a quench leaves more disorder than a real glass has, and the composition may really crystallise or unmix.", "cell": "Number 5 of 6. One cell's values scatter about the glass's.", "atoms_in_the_cell": {"Ge": 12, "S": 49, "Sb": 26, "Se": 13}, "structure": {"method": "A learned potential's quench, last relaxed in r²SCAN+rVV10 by our DFT code.", "cubic_cell_side_angstrom": 14.296, "positions_angstrom": {"Ge": [[2.77, 13.99, 11.05], [3.43, 7.76, 1.23], [8.83, 8.78, 4.56], [3.07, 4.76, 7.11], [8.57, 0.02, 4.04], [9.64, 1.78, 6.84], [0.27, 10.26, 5.24], [5.64, 4.95, 0.26], [5.56, 9.79, 8.8], [0.49, 9.63, 1.95], [9.58, 11.58, 12.65], [5.48, 6.8, 8.8]], "S": [[11.23, 10.23, 12.01], [8.32, 2.46, 0.71], [12.12, 3.54, 1.4], [1.14, 4.45, 1.03], [13.09, 13.77, 1.86], [7.5, 6.22, 0.13], [11.05, 9.76, 8.24], [6.76, 1.29, 3.7], [1.15, 5.01, 11.01], [7.21, 11.16, 9.0], [1.71, 11.48, 2.21], [5.54, 3.57, 12.8], [9.81, 12.55, 0.37], [3.35, 6.15, 8.87], [3.15, 12.53, 12.69], [3.63, 7.07, 3.3], [5.8, 8.22, 7.11], [8.87, 3.55, 5.82], [8.09, 12.3, 3.26], [1.32, 8.15, 0.5], [5.53, 3.94, 2.2], [11.89, 2.03, 6.69], [2.38, 10.97, 5.22], [1.77, 1.62, 11.65], [0.15, 8.52, 3.83], [12.86, 11.58, 4.83], [3.51, 1.85, 4.76], [9.11, 4.09, 11.72], [0.22, 9.61, 7.37], [4.89, 0.07, 10.4], [0.19, 2.02, 3.93], [4.63, 9.62, 1.23], [5.97, 0.1, 14.08], [9.09, 2.0, 8.99], [9.22, 5.23, 2.93], [10.35, 0.81, 3.11], [5.12, 12.83, 5.46], [12.43, 5.54, 4.77], [12.36, 3.23, 10.12], [8.0, 10.09, 13.17], [3.6, 10.77, 8.65], [8.3, 10.44, 5.91], [2.4, 2.85, 8.07], [7.35, 8.5, 2.96], [6.94, 5.18, 8.98], [5.52, 8.24, 10.5], [9.3, 7.45, 10.79], [8.89, 14.06, 6.29], [0.36, 14.02, 6.55]], "Sb": [[11.37, 11.17, 2.81], [11.31, 0.2, 0.22], [2.65, 9.22, 6.98], [11.78, 8.08, 6.56], [0.02, 2.23, 1.34], [5.6, 12.83, 12.23], [14.1, 0.54, 8.82], [13.67, 3.82, 12.18], [0.71, 12.9, 0.47], [9.46, 4.67, 0.56], [7.31, 1.8, 12.88], [8.7, 9.14, 8.04], [2.98, 3.46, 10.46], [12.75, 0.33, 5.07], [7.42, 5.91, 11.41], [3.47, 4.58, 3.47], [13.61, 4.65, 6.72], [10.93, 0.5, 10.91], [9.84, 8.43, 12.98], [5.3, 9.69, 3.62], [10.75, 3.69, 4.1], [10.16, 4.25, 9.5], [13.32, 5.73, 1.19], [5.66, 12.55, 3.07], [5.59, 0.89, 5.81], [1.99, 0.15, 3.96]], "Se": [[2.45, 0.48, 1.38], [9.35, 7.0, 6.08], [10.81, 8.7, 3.21], [12.74, 13.68, 12.5], [3.9, 6.3, 13.74], [12.71, 6.09, 12.95], [1.24, 12.86, 9.7], [8.85, 13.12, 11.05], [1.45, 5.84, 5.78], [4.97, 4.74, 5.7], [11.91, 13.43, 8.95], [12.85, 10.3, 0.8], [12.57, 6.38, 8.37]]}}, "density": {"method": "The volume that VASP's r²SCAN+rVV10 gave after the learned potential's quench.", "known_error": "It was about 4% under the measured density in 32 chalcogenide glasses and films.", "g_per_cm3": 3.77}, "thermal_conductivity": {"method": "Calculated by the harmonic theory of Allen and Feldman, in r²SCAN+rVV10 without spin, by our plane-wave PAW DFT code. That relaxed the cell's atoms again at its volume, to 0.003 eV/Å, and found its force constants by perturbation theory, at 300 eV and Γ. They were interpolated to 4×4×4 wavevectors, with the long-ranged forces of the Born charges. A mode's diffusivity sums its couplings to the others by the heat flux, and we gave that sum's delta function a Gaussian's standard deviation of 0.49 meV, which is four spacings of the lower half of the modes. The modes have Bose–Einstein statistics, and the structure is frozen at every temperature. Anharmonicity, the long free paths of sound waves, any electrons' heat and a film's interfaces are left out.", "known_error": "It usually reads low, and it failed its check on changes. For about 35 chalcogenide glasses and films at room temperature, it gave a median of about 0.75 of the measured value, and 0.6 to 1.15 for eight in ten. Most bulk selenides read about 0.7, as did Ge₂Sb₂Te₅, the best-measured film, while one laboratory's films and two Te-rich glasses mostly read high. It followed the changes among bulk Ge–Ga–Se glasses, but among like tellurides it did worse than assuming none. Other temperatures are unchecked, and many such glasses soften or crystallise below 600 K.", "at_300_k_w_per_m_k": 0.174, "along_x_y_and_z_at_300_k_w_per_m_k": [0.207, 0.158, 0.157], "by_temperature_w_per_m_k": {"100 K": 0.146, "150 K": 0.16, "200 K": 0.167, "250 K": 0.172, "300 K": 0.174, "400 K": 0.177, "500 K": 0.178, "600 K": 0.179}}, "dielectric_response": {"method": "Perturbation theory in r²SCAN+rVV10 by our DFT code, on one shifted k-point, with the ions' part from the harmonic modes at Γ. One soft mode can dominate that part in a cell.", "known_error": "These weren't checked against measurements, and defect levels in a quenched cell's gap can inflate them. In 99 chalcogenide cells the electronic constant was a median 6% above that of a method in VASP, and the static one 9%.", "electronic_dielectric_constant": 6.62, "static_dielectric_constant": 12.5, "mean_born_charges_e": {"Ge": 2.75, "S": -1.79, "Sb": 2.9, "Se": -1.59}}, "run_times": ["r²SCAN+rVV10 relaxation, perturbation theory with a field and Allen–Feldman sums in our DFT code (100 atoms): 896 s on 16 vCPUs (AMD EPYC)."]}